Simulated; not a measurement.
{"formula": "U3ZrSb5", "space_group": "P6_3/mcm", "property": "vacancy", "of": {"defect": "Zr vacancy", "charge": 0}, "method": {"name": "r²SCAN+rVV10 supercell, relaxed in a fixed cell", "program": "dft", "known_error": "In 25 pure metals the vacancy's energy was 0.3 eV from the measured one on average and up to 1.1 eV off; no alloy or metallic compound was checked, and of magnetic compounds only two oxides, whose O vacancies were 0.3 and 0.9 eV too high."}, "notes": ["The values leave out spin–orbit coupling.", "The remaining notes are on the crystal's structure and ground state.", "A partly filled 5f shell has several states in r²SCAN, and a calculation can end in one that is up to 0.1 eV per atom above the lowest, with another gap and another ranking of the magnetic orders. In our tests, r²SCAN's volumes for metals with moments on uranium ran from 4% too small to 7% too large.", "DFT can miss strong correlation in the 5f bands of uranium, so the real states at the Fermi level may be quite different.", "r²SCAN+rVV10 can give a metal moments that are too large, or that the real one lacks, and can choose the wrong order."], "caution": "The crystal's structure or ground state is in some doubt; see the notes after the results.", "values": {"formation_energy_with_its_atom_put_in_its_element_eV": null, "element_as": null, "change_of_net_moment_muB": null}, "structure": {"cell": {"a": 9.331, "c": 6.21}, "sites": [["U", "6g", 0.3868, 0, 0.25], ["Zr", "2b", 0, 0, 0], ["Sb", "4d", "1/3", "2/3", 0], ["Sb", "6g", 0.7309, 0, 0.25]], "relaxed_in": "r²SCAN+rVV10", "starting_structure": "a calculated one from the Materials Project"}, "ground_state": {"method": "r²SCAN+rVV10", "program": "dft", "energy_above_hull_meV_per_atom": 0, "magnetic_order": "antiferromagnetic", "kind_of_order_is_decided_in_this_method": false}, "notes_on_the_results": {"notes": ["Its energy isn't settled. Its run on the final, finer k-points didn't finish, which leaves only its energy on the relaxation's. The supercell's run with the atom put back didn't finish, so it isn't known how much the crystal itself gains by distorting. In a supercell of 72 atoms that repeats every 11.2 Å, the calculation gave 2.00 eV for the vacancy, against ω-Zr (space group P6/mmm, lower in r²SCAN+rVV10 than its usual form). The cell's net moment changed by 0.25 μB. A lone vacancy's energy in this crystal may be very different, so nothing here counts as a value. A learned potential (PET-OMat) gave DFT its first guess.", "The remaining notes are on the crystal's structure and ground state.", "The ground state's moments on uranium are the spins alone, without the orbital moments that spin–orbit coupling brings. The real moments on uranium, and their order, may be quite different, and in many such metals they vanish.", "The magnetic order is undecided, since the lowest states are too close to rank with confidence.", "In its magnetic order, a distortion shifts atoms by up to 0.01 Å, which is averaged out in the structure that is given."]}, "run_times": {"this_property": ["The learned potential PET-OMat, relaxations of a supercell with a vacancy (71 atoms, 1 defect position): 26 s on 16 vCPUs (AMD EPYC).", "r²SCAN+rVV10 relaxation in a fixed cell, with its SCF unconverged (71 atoms, 16 k-points, spin-polarised): 3.1 h on 16 vCPUs (AMD EPYC).", "r²SCAN+rVV10 relaxation in a fixed cell (71 atoms, 16 k-points, spin-polarised, 4 steps): 4.4 h on 32 vCPUs (AMD EPYC).", "r²SCAN+rVV10 single point, 2 runs (36 atoms, spin-polarised): 11 min (32 k-points) and 47 min (192 k-points) on 16 vCPUs (AMD EPYC).", "r²SCAN+rVV10 single point (71 atoms, 16 k-points, spin-polarised): 3.9 h on 32 vCPUs (Intel Xeon).", "r²SCAN+rVV10 single point, with its SCF unconverged (71 atoms, 16 k-points, spin-polarised): 2.1 h on 16 vCPUs (AMD EPYC).", "r²SCAN+rVV10 single point, with its SCF unconverged (71 atoms, 96 k-points, spin-polarised): 4.1 h on 32 vCPUs (Intel Xeon).", "r²SCAN+rVV10 single point, out of memory, 2 runs (71 atoms, 96 k-points, spin-polarised): 3 to 77 s each on 32 vCPUs (AMD EPYC).", "r²SCAN+rVV10 relaxation in a fixed cell, unfinished (72 atoms, 16 k-points, spin-polarised): 7.5 h on 16 vCPUs (Intel Xeon).", "Together these used 619 vCPU-hours.", "Its runs, timed or not, include those on the perfect crystal, but not any shared ones behind its element's energy."]}}